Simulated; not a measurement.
{"formula": "RbVO2(SO4)", "space_group": "P2_12_12_1", "property": "infrared spectrum", "method": {"name": "r²SCAN, from the harmonic vibrations at Γ and the Born charges", "program": "dft", "known_error": "In our tests of r²SCAN on 200 measured infrared and Raman lines of 41 crystals, half of the frequencies were within 1.6% and nine in ten within 7%, soft ones worst, but no intensity was compared with a measurement."}, "notes": ["By symmetry, the optical modes are 27A, seen in Raman spectra alone; and 26B1 + 26B2 + 26B3, seen in both Raman and infrared spectra.", "Only a few kinds of bond are examined in naming a mode's motion, so it may also stretch others.", "The lines are at their harmonic, transverse frequencies. Stability away from Γ wasn't calculated. Intensities are areas, averaged over directions and for a mole of the formula as it's written. A relative one has the largest as 100, and is null where symmetry forbids the line. Brackets give the direction of the field that is absorbed. Only the main shares of the kinetic energy are given.", "The remaining notes are on the crystal's structure and ground state.", "The gap in r²SCAN is typically 20 to 30% too narrow, by our tests."], "values": {"infrared_active_lines": 78, "strongest_line_cm-1": 580, "its_intensity_km_per_mol": 1433, "total_intensity_km_per_mol": 7980, "highest_polar_longitudinal_frequency_cm-1": 1311, "lines": [{"frequency_cm-1": 28, "symmetry": "B2 (∥ b)", "relative_intensity": 0, "raman_active": true, "kinetic_energy": "O 56%, Rb 18%, V 16%"}, {"frequency_cm-1": 31, "symmetry": "A", "relative_intensity": null, "raman_active": true, "kinetic_energy": "O 51%, Rb 21%, V 21%"}, {"frequency_cm-1": 40, "symmetry": "A", "relative_intensity": null, "raman_active": true, "kinetic_energy": "O 59%, Rb 29%"}, {"frequency_cm-1": 48, "symmetry": "A", "relative_intensity": null, "raman_active": true, "kinetic_energy": "Rb 49%, O 33%"}, {"frequency_cm-1": 51, "symmetry": "B2 (∥ b)", "relative_intensity": 0, "raman_active": true, "kinetic_energy": "Rb 40%, O 38%, V 17%"}, {"frequency_cm-1": 54, "symmetry": "B1 (∥ c)", "relative_intensity": 0, "raman_active": true, "kinetic_energy": "O 34%, V 32%, Rb 30%"}, {"frequency_cm-1": 56, "symmetry": "B1 (∥ c)", "relative_intensity": 0, "raman_active": true, "kinetic_energy": "Rb 74%, O 16%"}, {"frequency_cm-1": 61, "symmetry": "B2 (∥ b)", "relative_intensity": 0, "raman_active": true, "kinetic_energy": "Rb 85%"}, {"frequency_cm-1": 65, "symmetry": "B3 (∥ a)", "relative_intensity": 0, "raman_active": true, "kinetic_energy": "Rb 39%, O 37%, V 22%"}, {"frequency_cm-1": 73, "symmetry": "B1 (∥ c)", "relative_intensity": 0, "raman_active": true, "kinetic_energy": "O 40%, Rb 36%, V 21%"}, {"frequency_cm-1": 74, "symmetry": "B3 (∥ a)", "relative_intensity": 0, "raman_active": true, "kinetic_energy": "Rb 88%"}, {"frequency_cm-1": 74, "symmetry": "A", "relative_intensity": null, "raman_active": true, "kinetic_energy": "Rb 65%, O 31%"}, {"frequency_cm-1": 77, "symmetry": "A", "relative_intensity": null, "raman_active": true, "kinetic_energy": "Rb 84%"}, {"frequency_cm-1": 81, "symmetry": "B3 (∥ a)", "relative_intensity": 0, "raman_active": true, "kinetic_energy": "Rb 93%"}, {"frequency_cm-1": 84, "symmetry": "B2 (∥ b)", "relative_intensity": 1, "raman_active": true, "kinetic_energy": "Rb 70%, O 21%"}, {"frequency_cm-1": 88, "symmetry": "B1 (∥ c)", "relative_intensity": 1, "raman_active": true, "kinetic_energy": "Rb 89%"}, {"frequency_cm-1": 93, "symmetry": "A", "relative_intensity": null, "raman_active": true, "kinetic_energy": "O 56%, Rb 28%"}, {"frequency_cm-1": 98, "symmetry": "B2 (∥ b)", "relative_intensity": 0, "raman_active": true, "kinetic_energy": "O 63%, S 26%"}, {"frequency_cm-1": 98, "symmetry": "B3 (∥ a)", "relative_intensity": 2, "raman_active": true, "kinetic_energy": "O 46%, Rb 38%, S 15%"}, {"frequency_cm-1": 100, "symmetry": "A", "relative_intensity": null, "raman_active": true, "kinetic_energy": "O 52%, V 22%, Rb 17%"}, {"frequency_cm-1": 104, "symmetry": "B3 (∥ a)", "relative_intensity": 0, "raman_active": true, "kinetic_energy": "O 59%, V 20%"}, {"frequency_cm-1": 106, "symmetry": "B2 (∥ b)", "relative_intensity": 0, "raman_active": true, "kinetic_energy": "Rb 38%, O 36%"}, {"frequency_cm-1": 106, "symmetry": "B1 (∥ c)", "relative_intensity": 0, "raman_active": true, "kinetic_energy": "O 49%, Rb 29%, S 22%"}, {"frequency_cm-1": 111, "symmetry": "A", "relative_intensity": null, "raman_active": true, "kinetic_energy": "O 68%, S 20%"}, {"frequency_cm-1": 120, "symmetry": "B1 (∥ c)", "relative_intensity": 0, "raman_active": true, "kinetic_energy": "O 78%"}, {"frequency_cm-1": 129, "symmetry": "B3 (∥ a)", "relative_intensity": 0, "raman_active": true, "kinetic_energy": "O 91%"}, {"frequency_cm-1": 130, "symmetry": "B1 (∥ c)", "relative_intensity": 0, "raman_active": true, "kinetic_energy": "O 81%, S 17%"}, {"frequency_cm-1": 133, "symmetry": "B2 (∥ b)", "relative_intensity": 0, "raman_active": true, "kinetic_energy": "O 91%"}, {"frequency_cm-1": 134, "symmetry": "B3 (∥ a)", "relative_intensity": 0, "raman_active": true, "kinetic_energy": "O 82%, S 16%"}, {"frequency_cm-1": 154, "symmetry": "B1 (∥ c)", "relative_intensity": 0, "raman_active": true, "kinetic_energy": "O 95%"}, {"frequency_cm-1": 157, "symmetry": "B3 (∥ a)", "relative_intensity": 0, "raman_active": true, "kinetic_energy": "O 95%"}, {"frequency_cm-1": 158, "symmetry": "B2 (∥ b)", "relative_intensity": 0, "raman_active": true, "kinetic_energy": "O 90%"}, {"frequency_cm-1": 163, "symmetry": "A", "relative_intensity": null, "raman_active": true, "kinetic_energy": "O 85%"}, {"frequency_cm-1": 178, "symmetry": "A", "relative_intensity": null, "raman_active": true, "kinetic_energy": "O 84%"}, {"frequency_cm-1": 194, "symmetry": "B3 (∥ a)", "relative_intensity": 8, "raman_active": true, "kinetic_energy": "O 62%, V 22%, S 15%"}, {"frequency_cm-1": 209, "symmetry": "A", "relative_intensity": null, "raman_active": true, "kinetic_energy": "O 61%, V 35%"}, {"frequency_cm-1": 211, "symmetry": "B3 (∥ a)", "relative_intensity": 16, "raman_active": true, "kinetic_energy": "O 67%, V 19%"}, {"frequency_cm-1": 233, "symmetry": "B2 (∥ b)", "relative_intensity": 0, "raman_active": true, "kinetic_energy": "O 88%"}, {"frequency_cm-1": 233, "symmetry": "B1 (∥ c)", "relative_intensity": 0, "raman_active": true, "kinetic_energy": "O 92%"}, {"frequency_cm-1": 248, "symmetry": "A", "relative_intensity": null, "raman_active": true, "kinetic_energy": "O 81%, V 17%"}, {"frequency_cm-1": 250, "symmetry": "B3 (∥ a)", "relative_intensity": 2, "raman_active": true, "kinetic_energy": "O 77%, V 22%"}, {"frequency_cm-1": 252, "symmetry": "B2 (∥ b)", "relative_intensity": 3, "raman_active": true, "kinetic_energy": "O 74%, V 21%"}, {"frequency_cm-1": 267, "symmetry": "B1 (∥ c)", "relative_intensity": 0, "raman_active": true, "kinetic_energy": "O 78%"}, {"frequency_cm-1": 271, "symmetry": "B2 (∥ b)", "relative_intensity": 0, "raman_active": true, "kinetic_energy": "O 87%"}, {"frequency_cm-1": 275, "symmetry": "A", "relative_intensity": null, "raman_active": true, "kinetic_energy": "O 76%"}, {"frequency_cm-1": 277, "symmetry": "B3 (∥ a)", "relative_intensity": 0, "raman_active": true, "kinetic_energy": "O 72%, V 17%"}, {"frequency_cm-1": 283, "symmetry": "B2 (∥ b)", "relative_intensity": 1, "raman_active": true, "kinetic_energy": "O 79%"}, {"frequency_cm-1": 283, "symmetry": "B1 (∥ c)", "relative_intensity": 0, "raman_active": true, "kinetic_energy": "O 89%"}, {"frequency_cm-1": 299, "symmetry": "A", "relative_intensity": null, "raman_active": true, "kinetic_energy": "O 76%, V 16%"}, {"frequency_cm-1": 300, "symmetry": "B3 (∥ a)", "relative_intensity": 3, "raman_active": true, "kinetic_energy": "O 83%"}, {"frequency_cm-1": 308, "symmetry": "B1 (∥ c)", "relative_intensity": 4, "raman_active": true, "kinetic_energy": "O 79%"}, {"frequency_cm-1": 356, "symmetry": "B2 (∥ b)", "relative_intensity": 0, "raman_active": true, "kinetic_energy": "O 87%"}, {"frequency_cm-1": 361, "symmetry": "B1 (∥ c)", "relative_intensity": 0, "raman_active": true, "kinetic_energy": "O 91%"}, {"frequency_cm-1": 366, "symmetry": "A", "relative_intensity": null, "raman_active": true, "kinetic_energy": "O 86%"}, {"frequency_cm-1": 371, "symmetry": "B3 (∥ a)", "relative_intensity": 13, "raman_active": true, "kinetic_energy": "O 86%"}, {"frequency_cm-1": 394, "symmetry": "B1 (∥ c)", "relative_intensity": 12, "raman_active": true, "kinetic_energy": "O 50%, V 49%"}, {"frequency_cm-1": 403, "symmetry": "B1 (∥ c)", "relative_intensity": 0, "raman_active": true, "kinetic_energy": "O 97%"}, {"frequency_cm-1": 405, "symmetry": "B3 (∥ a)", "relative_intensity": 0, "raman_active": true, "kinetic_energy": "O 99%"}, {"frequency_cm-1": 411, "symmetry": "B2 (∥ b)", "relative_intensity": 0, "raman_active": true, "kinetic_energy": "O 76%, V 24%"}, {"frequency_cm-1": 413, "symmetry": "B2 (∥ b)", "relative_intensity": 0, "raman_active": true, "kinetic_energy": "O 85%"}, {"frequency_cm-1": 414, "symmetry": "A", "relative_intensity": null, "raman_active": true, "kinetic_energy": "O 99%"}, {"frequency_cm-1": 434, "symmetry": "A", "relative_intensity": null, "raman_active": true, "kinetic_energy": "V 56%, O 44%"}, {"frequency_cm-1": 448, "symmetry": "B3 (∥ a)", "relative_intensity": 24, "raman_active": true, "kinetic_energy": "V 51%, O 49%"}, {"frequency_cm-1": 500, "symmetry": "B1 (∥ c)", "relative_intensity": 0, "raman_active": true, "kinetic_energy": "V 64%, O 33%"}, {"frequency_cm-1": 501, "symmetry": "B2 (∥ b)", "relative_intensity": 0, "raman_active": true, "kinetic_energy": "V 66%, O 31%"}, {"frequency_cm-1": 520, "symmetry": "B1 (∥ c)", "relative_intensity": 8, "raman_active": true, "kinetic_energy": "O 79%, V 16%"}, {"frequency_cm-1": 529, "symmetry": "B3 (∥ a)", "relative_intensity": 41, "raman_active": true, "kinetic_energy": "O 79%"}, {"frequency_cm-1": 535, "symmetry": "A", "relative_intensity": null, "raman_active": true, "kinetic_energy": "O 83%"}, {"frequency_cm-1": 537, "symmetry": "B2 (∥ b)", "relative_intensity": 2, "raman_active": true, "kinetic_energy": "O 76%, V 19%"}, {"frequency_cm-1": 580, "symmetry": "B3 (∥ a)", "relative_intensity": 100, "raman_active": true, "kinetic_energy": "O 74%, V 22%"}, {"frequency_cm-1": 580, "symmetry": "A", "relative_intensity": null, "raman_active": true, "kinetic_energy": "O 75%, V 24%"}, {"frequency_cm-1": 585, "symmetry": "B2 (∥ b)", "relative_intensity": 4, "raman_active": true, "kinetic_energy": "O 78%, S 22%"}, {"frequency_cm-1": 585, "symmetry": "A", "relative_intensity": null, "raman_active": true, "kinetic_energy": "O 78%, S 21%"}, {"frequency_cm-1": 590, "symmetry": "B1 (∥ c)", "relative_intensity": 0, "raman_active": true, "kinetic_energy": "O 82%, S 18%"}, {"frequency_cm-1": 593, "symmetry": "B3 (∥ a)", "relative_intensity": 9, "raman_active": true, "kinetic_energy": "O 81%, S 16%"}, {"frequency_cm-1": 607, "symmetry": "B3 (∥ a)", "relative_intensity": 21, "raman_active": true, "kinetic_energy": "O 83%, S 15%"}, {"frequency_cm-1": 607, "symmetry": "A", "relative_intensity": null, "raman_active": true, "kinetic_energy": "O 83%, S 16%"}, {"frequency_cm-1": 607, "symmetry": "B2 (∥ b)", "relative_intensity": 0, "raman_active": true, "kinetic_energy": "O 83%"}, {"frequency_cm-1": 608, "symmetry": "B1 (∥ c)", "relative_intensity": 0, "raman_active": true, "kinetic_energy": "O 83%"}, {"frequency_cm-1": 643, "symmetry": "B2 (∥ b)", "relative_intensity": 14, "raman_active": true, "kinetic_energy": "O 77%, S 22%"}, {"frequency_cm-1": 643, "symmetry": "B1 (∥ c)", "relative_intensity": 29, "raman_active": true, "kinetic_energy": "O 77%, S 23%"}, {"frequency_cm-1": 656, "symmetry": "A", "relative_intensity": null, "raman_active": true, "kinetic_energy": "O 80%, S 19%"}, {"frequency_cm-1": 682, "symmetry": "B3 (∥ a)", "relative_intensity": 0, "raman_active": true, "kinetic_energy": "O 87%"}, {"frequency_cm-1": 899, "symmetry": "B2 (∥ b)", "relative_intensity": 41, "raman_active": true, "kinetic_energy": "O 88%"}, {"frequency_cm-1": 914, "symmetry": "B1 (∥ c)", "relative_intensity": 28, "raman_active": true, "kinetic_energy": "O 88%"}, {"frequency_cm-1": 925, "symmetry": "A", "relative_intensity": null, "raman_active": true, "kinetic_energy": "O 71%, S 28%", "motion": "stretches S–O"}, {"frequency_cm-1": 928, "symmetry": "B1 (∥ c)", "relative_intensity": 0, "raman_active": true, "kinetic_energy": "O 67%, S 30%", "motion": "stretches S–O"}, {"frequency_cm-1": 931, "symmetry": "B3 (∥ a)", "relative_intensity": 25, "raman_active": true, "kinetic_energy": "O 63%, S 36%", "motion": "stretches S–O"}, {"frequency_cm-1": 932, "symmetry": "B2 (∥ b)", "relative_intensity": 0, "raman_active": true, "kinetic_energy": "O 62%, S 36%", "motion": "stretches S–O"}, {"frequency_cm-1": 945, "symmetry": "A", "relative_intensity": null, "raman_active": true, "kinetic_energy": "O 78%, S 21%", "motion": "stretches S–O"}, {"frequency_cm-1": 950, "symmetry": "B3 (∥ a)", "relative_intensity": 7, "raman_active": true, "kinetic_energy": "O 88%", "motion": "stretches S–O"}, {"frequency_cm-1": 956, "symmetry": "B1 (∥ c)", "relative_intensity": 0, "raman_active": true, "kinetic_energy": "O 82%", "motion": "stretches S–O"}, {"frequency_cm-1": 959, "symmetry": "B2 (∥ b)", "relative_intensity": 5, "raman_active": true, "kinetic_energy": "O 87%", "motion": "stretches S–O"}, {"frequency_cm-1": 1028, "symmetry": "B1 (∥ c)", "relative_intensity": 14, "raman_active": true, "kinetic_energy": "O 78%, V 22%"}, {"frequency_cm-1": 1034, "symmetry": "B3 (∥ a)", "relative_intensity": 0, "raman_active": true, "kinetic_energy": "O 75%, V 24%"}, {"frequency_cm-1": 1034, "symmetry": "A", "relative_intensity": null, "raman_active": true, "kinetic_energy": "O 75%, V 24%"}, {"frequency_cm-1": 1042, "symmetry": "B2 (∥ b)", "relative_intensity": 12, "raman_active": true, "kinetic_energy": "O 79%, V 21%"}, {"frequency_cm-1": 1167, "symmetry": "A", "relative_intensity": null, "raman_active": true, "kinetic_energy": "O 65%, S 35%", "motion": "stretches S–O"}, {"frequency_cm-1": 1173, "symmetry": "B2 (∥ b)", "relative_intensity": 17, "raman_active": true, "kinetic_energy": "O 64%, S 35%", "motion": "stretches S–O"}, {"frequency_cm-1": 1185, "symmetry": "B1 (∥ c)", "relative_intensity": 40, "raman_active": true, "kinetic_energy": "O 64%, S 35%", "motion": "stretches S–O"}, {"frequency_cm-1": 1220, "symmetry": "B3 (∥ a)", "relative_intensity": 1, "raman_active": true, "kinetic_energy": "O 61%, S 39%", "motion": "stretches S–O"}, {"frequency_cm-1": 1273, "symmetry": "B2 (∥ b)", "relative_intensity": 33, "raman_active": true, "kinetic_energy": "O 56%, S 44%", "motion": "stretches S–O"}, {"frequency_cm-1": 1277, "symmetry": "A", "relative_intensity": null, "raman_active": true, "kinetic_energy": "O 56%, S 44%", "motion": "stretches S–O"}, {"frequency_cm-1": 1291, "symmetry": "B1 (∥ c)", "relative_intensity": 5, "raman_active": true, "kinetic_energy": "O 55%, S 45%", "motion": "stretches S–O"}, {"frequency_cm-1": 1311, "symmetry": "B3 (∥ a)", "relative_intensity": 0, "raman_active": true, "kinetic_energy": "O 55%, S 45%", "motion": "stretches S–O"}]}, "structure": {"cell": {"a": 5.52, "b": 8.927, "c": 10.956}, "sites": [["Rb", "4a", -0.0065, 0.1887, 0.3481], ["V", "4a", 0.0391, 0.1517, 0.9433], ["S", "4a", 0.0193, 0.5487, 0.7849], ["O", "4a", 0.047, 0.3891, 0.8029], ["O", "4a", 0.0335, 0.6387, 0.894], ["O", "4a", 0.0401, 0.9996, 0.0181], ["O", "4a", 0.1763, 0.7625, 0.4836], ["O", "4a", 0.2024, 0.6028, 0.6893], ["O", "4a", 0.2107, 0.0823, 0.7872]], "relaxed_in": "r²SCAN", "starting_structure": "a calculated one from the Materials Project"}, "ground_state": {"method": "r²SCAN", "program": "dft", "energy_above_hull_meV_per_atom": 0, "magnetic_order": "none"}, "notes_on_the_results": {"notes": ["The Born charges, as means over directions and each element's atoms, are 1.34 for Rb, 4.88 for V, 3.32 for S and −1.59 for O. A line's dipole needn't follow from the mean Born charges, since their principal values run from 3.35 to 6.85 for V, from 2.00 to 4.87 for S and from −7.00 to −0.52 for O."]}, "run_times": {"this_property": ["r²SCAN DFPT Γ-point phonons, permittivity and Born charges with their ground state (36 atoms, 45 k-points, further k-points of its own for the field's response): 6.4 min on 16 vCPUs (Intel Xeon)."]}}